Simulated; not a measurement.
{"formula": "ScCrNbO6", "space_group": "P-31c", "property": "magnetic ground state among collinear orders", "method": {"name": "r²SCAN+U (U = 1 eV on Cr)", "program": "dft", "known_error": "On oxides and halides with a U in our tests, it told rightly whether a magnet has a net moment or is an antiferromagnet in 158 of 184, missed measured ordered moments by 0.3 μB on average, and gave an order to 10 of 11 that really have none. Its competing phases and elements may have used any of our builds. Put on one zero, their energies agreed within 0.13 meV per atom in nine of ten, but about one magnetic run in fifty ended in another state."}, "notes": ["The moments are spins alone, and a site's is that within a sphere whose radius is about 0.4 of its atom's shortest bond."], "caution": "Some of these results are doubtful; see the notes after them.", "values": {"magnetic_order": "ferromagnetic", "kind_of_order_is_decided_in_this_method": true, "net_moment_μB_per_formula_unit": 2.0, "magnetisation_T": 0.23, "site_moments_μB": {"Cr": 1.72}, "list_of_orders": [{"order": "parallel spins", "energy_meV_per_magnetic_atom": 0}, {"order": "spins opposed in none of the Cr–Cr pairs at 5.03 Å and half at 5.40 Å", "energy_meV_per_magnetic_atom": 3.9}, {"order": "spins opposed in 2/3 of the Cr–Cr pairs at 5.03 Å and 1/3 at 5.40 Å", "energy_meV_per_magnetic_atom": 6.4}, {"order": "spins opposed in none of the Cr–Cr pairs at 5.03 Å and all at 5.40 Å", "energy_meV_per_magnetic_atom": 7.6}]}, "structure": {"cell": {"a": 5.031, "c": 9.1}, "sites": [["Sc", "2b", 0, 0, 0], ["Cr", "2c", "1/3", "2/3", 0.25], ["Nb", "2d", "2/3", "1/3", 0.25], ["O", "12i", 0.0105, 0.3538, 0.1343]], "relaxed_in": "r²SCAN+U (U = 1 eV on Cr)", "starting_structure": "a calculated one from the Alexandria database"}, "ground_state": {"method": "r²SCAN+U", "program": "dft", "energy_above_hull_meV_per_atom": 104}, "notes_on_the_results": {"notes": ["By their coarse meshes of k-points, the list's energies can be several meV off.", "This is the lowest state found from 12 collinear starts. The list's distances and energies, per Cr, are from rougher runs with fewer k-points, on the structure relaxed from parallel spins. With the full k-points, and relaxed only where that promised a gain, the best other state lies 3.9 meV per Cr higher. The list leaves out further states, from +7.7 up.", "The electrons with a U may settle in several states, and this is the lowest that a search found in this cell.", "In our tests on oxides of tetravalent or pentavalent Cr, so narrow a gap in r²SCAN with a U was typically a quarter of HSE06's. So it may be several times too narrow, though the only one that we could set against measurement was too wide."]}}